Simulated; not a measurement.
{"formula": "CeGdNi2As2", "space_group": "P-3m1", "property": "relaxed structure and formation energy", "method": {"name": "r²SCAN", "program": "dft", "known_error": "On compounds other than oxides and halides in our tests, it missed measured formation enthalpies by 0.06 eV per atom and volumes by 1.6% on average. Its competing phases and elements may have used any of our builds. Put on one zero, their energies agreed within 0.13 meV per atom in nine of ten, but about one magnetic run in fifty ended in another state."}, "notes": ["A learned potential took the relaxation's first steps, and DFT finished it. No distortion of lower symmetry was looked for, except any that an order of spins or orbitals brings, so the crystal may be unstable against one.", "The hull is built from a list of measured and predicted phases of these elements, in the same method. Most of those were relaxed by a learned potential and then loosely by DFT, which in a few left the potential's cell as it was.", "In our tests the cohesive energies of 22 transition metals missed by 0.4 eV per atom on average, and a compound carries its elements' errors in proportion.", "The states at the Fermi level are averaged over about 0.1 eV.", "Our list of phases has no other structure of this formula, so none was compared.", "r²SCAN leaves the 4f electron of trivalent Ce at the Fermi level, which can make an insulator a metal. A partly filled 4f shell has several states in r²SCAN, and a calculation can end in one that is up to 0.1 eV per atom above the lowest.", "r²SCAN can give a metal moments that are too large, or that the real one lacks, and can choose the wrong order.", "The moment on Ce is the spin alone, without the orbital moment, which opposes the spin and is usually larger."], "structure": {"cell": {"a": 4.072, "c": 7.938}, "sites": [["Ce", "1a", 0, 0, 0], ["Gd", "1b", 0, 0, 0.5], ["Ni", "2d", "1/3", "2/3", 0.2459], ["As", "2d", "1/3", "2/3", 0.7416]], "relaxed_in": "r²SCAN", "before_relaxation": {"source": "a calculated one from the Open Quantum Materials Database", "space_group": "P-3m1", "cell": {"a": 4.115, "c": 8.016}, "sites": [["Ce", "1a", 0, 0, 0], ["Gd", "1b", 0, 0, 0.5], ["Ni", "2d", "1/3", "2/3", 0.2573], ["As", "2d", "1/3", "2/3", 0.7382]]}}, "values": {"formation_energy_eV_per_atom": -1.14, "energy_above_hull_meV_per_atom": 26, "cohesive_energy_eV_per_atom": 4.98, "band_gap_eV": 0.0, "states_at_fermi_level_per_eV_per_atom": 0.49, "unenhanced_sommerfeld_coefficient_mJ_per_K2_per_mol_of_atoms": 1.16, "density_g_per_cm3": 8.23, "volume_Å3_per_atom": 19.0, "magnetic_order": "ferromagnetic", "kind_of_order_is_decided_in_this_method": true, "net_moment_μB_per_formula_unit": 8.13, "dimensions_of_bonding": 3, "is_polar": false, "nearest_neighbours_Å": {"Ni–As": 2.35, "Gd–As": 3.03, "Ce–Ni": 3.06}, "neighbours": {"Ce": "6 Ni at 3.06 Å and 6 As at 3.12 Å [CeAs₆ octahedron, angles 81 to 99°]", "Gd": "6 As at 3.03 Å and 6 Ni at 3.10 Å [GdAs₆ octahedron, angles 84 to 96°]", "Ni": "3 As at 2.35 Å, 3 Ce at 3.06 Å and 3 Gd at 3.10 Å [NiAs₃ trigonal plane]", "As": "3 Ni at 2.35 Å, 3 Gd at 3.03 Å and 3 Ce at 3.12 Å"}, "shortest_distances_of_other_pairs_Å": {"Ce–Gd": 3.97}, "lowest_mixture_of_other_formulas": [{"formula": "CeAs", "space_group": "Fm-3m", "share_of_atoms": 0.333, "formation_energy_eV_per_atom": -1.752, "structure_is_from": "the Materials Project"}, {"formula": "GdAs", "space_group": "Fm-3m", "share_of_atoms": 0.333, "formation_energy_eV_per_atom": -1.746, "structure_is_from": "the Materials Project"}, {"formula": "Ni", "share_of_atoms": 0.333}], "energy_above_that_mixture_meV_per_atom": 26}, "notes_on_the_results": {"notes": ["Through its 6 As, Ce shares faces with 2 Gd, edges with 6 Ce and 6 Ni, and corners with 12 Gd and 6 Ni. Through its 6 As, Gd shares faces with 2 Ce, edges with 6 Gd and 6 Ni, and corners with 12 Ce and 6 Ni. Through its 3 As, Ni shares edges with 3 Ce and 3 Gd, and corners with 3 Ce, 3 Gd and 6 Ni (Ni–As–Ni 120°).", "The formation energy is relative to fcc Ce, ferromagnetic hcp Gd, ferromagnetic fcc Ni and black As (not its usual form)."]}, "run_times": {"relaxation_and_ground_state": ["The learned potential PET-OMat, first guess at the structure, which DFT may not use (6 atoms): 8 s on 4 vCPUs (AMD EPYC).", "r²SCAN single point, 9 runs (spin-polarised): from 14 s (6 atoms, 375 k-points, light settings) to 78 s (12 atoms, 225 k-points, light settings) on 4 vCPUs (Intel Xeon), summing to 4.8 min.", "r²SCAN single point, 8 runs (spin-polarised): from 30 s (12 atoms, 250 k-points, light settings) to 3.0 min (24 atoms, 288 k-points) on 16 vCPUs (Intel Xeon), summing to 10 min.", "r²SCAN relaxation (6 atoms, 405 k-points, spin-polarised, 6 steps): 26 s on 16 vCPUs (Intel Xeon).", "r²SCAN single point with band energies (6 atoms, 1,152 k-points, bands at 257 k-points, spin-polarised): 25 s on 16 vCPUs (Intel Xeon).", "Together these used 3.4 vCPU-hours."]}}